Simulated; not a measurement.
{"formula": "Rb2Cd3(SO4)3(OH)2·2H2O", "space_group": "Cmc2_1", "property": "band gap", "method": {"name": "HSE06, without phonons or spin–orbit coupling, but for the values that name the coupling", "program": "dft", "known_error": "In our tests on crystals other than halides to which it gave 4 to 6 eV, HSE06 missed 14 measured band gaps by 0.4 eV on average, nearly always too narrow, and 28 edges of absorption by as much, either way."}, "notes": ["Coordinates of k are in the reciprocal axes of the conventional cell."], "values": {"band_gap_eV": 5.22, "gap_type": "indirect", "valence_top_at": "zone-boundary point k = (0.5, 0.5, 0)", "conduction_bottom_at": "Γ", "least_direct_gap_eV": 5.28, "least_direct_gap_at": "Γ", "band_gap_with_spin_orbit_eV": 5.22}, "structure": {"cell": {"a": 18.438, "b": 8.113, "c": 10.268}, "sites": [["Rb", "8b", 0.1871, 0.0418, 0], ["Cd", "4a", 0, 0.1857, 0.2677], ["Cd", "8b", 0.0941, 0.4655, 0.5572], ["H", "4a", 0, 0.4319, 0.3886], ["H", "4a", 0, 0.4508, 0.7502], ["H", "8b", 0.0897, 0.1823, 0.7169], ["H", "8b", 0.1696, 0.2504, 0.7234], ["S", "4a", 0, 0.1904, 0.9387], ["S", "8b", 0.181, 0.3003, 0.2759], ["O", "4a", 0, 0.0806, 0.0536], ["O", "4a", 0, 0.0905, 0.8157], ["O", "4a", 0, 0.3421, 0.4502], ["O", "4a", 0, 0.4599, 0.188], ["O", "8b", 0.066, 0.2941, 0.9362], ["O", "8b", 0.125, 0.1679, 0.2695], ["O", "8b", 0.1286, 0.2278, 0.664], ["O", "8b", 0.1629, 0.422, 0.3776], ["O", "8b", 0.1858, 0.3837, 0.1465], ["O", "8b", 0.2514, 0.223, 0.3058]], "relaxed_in": "r²SCAN", "starting_structure": "a calculated one from the Materials Project"}, "ground_state": {"method": "r²SCAN", "program": "dft", "energy_above_hull_meV_per_atom": 12, "band_gap_eV": 4.06, "magnetic_order": "none"}, "notes_on_the_results": {"notes": ["Spin–orbit coupling doesn't change the gap in r²SCAN on this structure, and so is taken not to change HSE06's."]}, "run_times": {"this_property": ["HSE06 single point with band energies (60 atoms, 6 k-points, bands at 4 k-points): 46 s on 16 vCPUs (AMD EPYC).", "r²SCAN+SOC single point with band energies (60 atoms, 3×3×3 k-mesh, with a search for the band edges over many further k-points): 5.1 min on 16 vCPUs (AMD EPYC).", "Together these used 94 vCPU-minutes.", "Of these, the runs added for a study of the band edges with spin–orbit coupling (methods run: r²SCAN+SOC) used 82 vCPU-minutes.", "A calculation may also rest on runs that weren't added for it."]}}